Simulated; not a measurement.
{"formula": "Tl2CeP2S7", "space_group": "P2_1/c", "property": "a calculation that gave no result", "of": "relaxed structure and ground state", "method": {"name": "B3LYP", "program": "The DFT code and perhaps", "in_general": "The crystal is relaxed with density functional theory in a plane-wave PAW code, using B3LYP, a hybrid functional that was fitted to molecules, with a fifth of exact exchange, with spin. DFT starts from a learned potential's guess (PET-MAD or PET-OMat) where that lies near the starting structure, and from the starting structure too where the guess goes far. A few collinear magnetic orders are tried wherever a moment survives, and the relaxation keeps the starting symmetry unless such an order lowers it. All this is at 0 K, for perfectly ordered crystals, without zero-point energy, spin–orbit coupling, a Hubbard U or long-range dispersion forces. Here r²SCAN relaxes each crystal first and searches its magnetic orders. B3LYP then relaxes it again on a coarser k-mesh, and its energy is corrected to the usual mesh by the change that r²SCAN shows between the two. In HSE06, where we tested it, that leaves an error of about 2 meV per atom in an insulator, and up to 20 in a metal. Where both functionals give a crystal no moments and a gap of over 0.15 eV, and r²SCAN shows that the coarser mesh displaces its structure, that is corrected in the same way."}, "notes": ["Its times may leave out other runs that it had begun."], "structure": {"relaxed_in": null, "starting_structure": "a measured one from the Crystallography Open Database", "before_relaxation": {"space_group": "P2_1/c", "cell": {"a": 9.27, "b": 6.675, "c": 20.486, "beta": 108.41}, "sites": [["Tl", "4e", 0.1752, 0.008, 0.313], ["Tl", "4e", 0.2458, 0.5123, 0.4899], ["Ce", "4e", 0.3383, 0.0226, 0.6518], ["P", "4e", 0.0329, 0.0063, 0.4533], ["P", "4e", 0.4324, 0.5118, 0.3349], ["S", "4e", 0.0519, 0.2447, 0.6005], ["S", "4e", 0.0733, 0.7485, 0.0998], ["S", "4e", 0.2194, 0.0004, 0.7659], ["S", "4e", 0.2609, 0.0204, 0.4885], ["S", "4e", 0.4106, 0.0529, 0.2159], ["S", "4e", 0.4497, 0.7477, 0.3991], ["S", "4e", 0.4736, 0.238, 0.8943]]}}, "notes_on_the_results": {"notes": ["It was stopped before it finished."]}, "run_times": {"this_calculation": ["The learned potential PET-MAD, first guess at the structure, which DFT may not use (48 atoms): 18 s on 4 vCPUs (AMD EPYC).", "r²SCAN single point, 7 runs (48 atoms): from 95 s to 11 min (both of those: 12 k-points, spin-polarised, light settings) on 16 vCPUs, summing to 40 min.", "r²SCAN single point (48 atoms, 48 k-points, spin-polarised): 17 min on 32 vCPUs (Intel Xeon).", "r²SCAN relaxation, with its SCF unconverged, 2 runs (48 atoms, spin-polarised): 5.8 min (18 k-points) and 9.0 min (36 k-points) on 16 vCPUs (AMD EPYC).", "r²SCAN relaxation, 2 runs (48 atoms, spin-polarised): 15 min (36 k-points, 2 steps) and 37 min (18 k-points, 14 steps) on 32 vCPUs (AMD EPYC).", "r²SCAN relaxation (48 atoms, 36 k-points, spin-polarised, 2 steps): 34 min on 16 vCPUs (Intel Xeon).", "B3LYP single point, 4 runs (48 atoms, 6 k-points, spin-polarised): 71 min to 2.5 h each on 32 vCPUs, summing to 7.7 h.", "PBEsol+U single point, with its SCF unconverged, 4 runs (48 atoms, 4 k-points, spin-polarised): 9.0 to 21 min each on 4 vCPUs (AMD EPYC), summing to 58 min.", "PBEsol+U single point, 2 runs (48 atoms, 4 k-points, spin-polarised): 5.5 to 5.8 min each on 16 vCPUs (AMD EPYC).", "PBEsol+U single point, 2 runs (48 atoms, 4 k-points, spin-polarised): 68 to 70 s each on 4 vCPUs (AMD EPYC).", "PBEsol+U search for the lowest filling of the orbitals, 2 runs (48 atoms, 4 k-points, spin-polarised, light settings): 3.7 to 4.9 min each on 4 vCPUs (AMD EPYC).", "B3LYP relaxation, with its SCF unconverged (48 atoms, 6 k-points, spin-polarised): 13 min on 32 vCPUs (Intel Xeon).", "B3LYP relaxation, unfinished (48 atoms, 6 k-points, spin-polarised): 10 h on 32 vCPUs (Intel Xeon).", "Together these used 642 vCPU-hours."]}}